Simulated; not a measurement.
{"property": "hyperfine couplings of a paramagnetic defect, as ESR and ENDOR would see them", "host": "diamond", "formula": "C", "defect": "a vacancy of C", "symbol": "v_C", "charge": 1, "spin_S": "1/2", "method": "Every coupling is calculated by DFT, and not measured, in the plane-wave PAW program VASP 6.6.1 (a patched build), with the tensors as in Szász, Hornos, Marsman and Gali (Phys. Rev. B 88, 075202). Each is under its method's name: the screened hybrid HSE06; DD-PBE0, an unscreened hybrid with a share of 1/ε∞ = 0.173 of exact exchange (with ε∞ from r²SCAN in our DFT code); the meta-GGA r²SCAN; or the GGA PBEsol. With less exact exchange a trapped carrier tends to spread further. The cell has 216 sites, on r²SCAN's lattice from our DFT code, with the Γ point alone, a cutoff of 400 eV and the PAW files C. The starting structure and the spin came from an earlier search over sites, shapes and spins, in r²SCAN and HSE06 in our DFT code. HSE06 relaxed it at that spin, aiming at forces under 0.05 eV/Å. Each method was then made self-consistent at that one structure and spin, from HSE06's orbitals. The contact term includes VASP's perturbative term for the core's polarisation at C, which VASP finds with a GGA's potential in every method. The calculation is scalar-relativistic, with no spin–orbit coupling, and so has no g shift and no orbital term. It has no vibrations either. Nuclear spins, moments and abundances are from EasySpin's table, after Stone (IAEA INDC(NDS)-0658 and 0650).", "lab_check": "For nuclei other than transition-metal guests' own, the method passed its check against 73 measured couplings of 45 centres: HSE06's median error in a coupling's size was 7%, with 65 within 30%. DD-PBE0's was 7%, r²SCAN's 10% and PBEsol's 19%. HSE06's median error in 16 measured quadrupole couplings' sizes was 8%, and 58 of 71 centres had the point group of their source's model. Signs weren't checked, and many of the measured values were read from abstracts or from others' tables. Another 8 measured centres have no finished calculation.", "known_error": "In tests in HSE06 on a few centres, the largest coupling of the atom with the most spin changed by up to 7% in a cell twice as large (5 centres, in SiC, AlN, Si₃N₄ and HfO₂), by up to 3% with a higher cutoff and finer grids (9 centres), and by under 1% when relaxed further (10). In the first two of those tests, weaker couplings changed by up to 11% and 6%. All of those were at the Γ point. For five more centres in smaller cells of InGaZnO₄, In₂O₃ and ZnO, three of them at a mean-value point, the higher cutoff and finer grids changed none by over 4%. In narrower gaps the spin reaches further, and the errors are larger: for Se⁺ in Si, in PBEsol, 512 sites on a mesh changed the nearest Si's coupling by about 20%, and a weaker one by over a factor of two. Each PAW file was tested on a few small radicals or free ions, against all-electron X2C in PySCF in the same functional, with the coupling's operator by our own code. Each isotope below has VASP's error in a for the worst test with s-like spin, and for the worst with pure p or d spin, whose a comes from polarisation alone, where there was such a test. Those errors are percentages of the all-electron HSE06 value, and a positive one lies on the side away from zero. With p or d spin, much of r²SCAN's and PBEsol's difference from HSE06 in a is this error in the core's treatment, so b and the atoms' spins compare the functionals more fairly. The field gradients weren't tested in that way. Quadrupole couplings of B, Zn, Ga, Ge and In may be somewhat off. Searching 61 defects again, with three times the random moves, found a lower state at 7 of their 183 stable charges (4%).", "definitions": "Couplings are for H = S·A·I, with the state's whole spin S, and include the sign of the isotope's magnetic moment. The isotropic part a is the contact term. The axial part b is half of the dipolar principal value of largest size, so an axial tensor has a + 2b along its axis and a − b across it. At g = 2, 28.0 MHz splits a line by 1 mT. Vzz is the electric field gradient's principal value of largest size, and η is |Vxx − Vyy|/|Vzz|. In the methods other than HSE06, b and Vzz are from the principal values whose axes lie nearest to HSE06's. An atom's spin is the net spin, in electrons, of all the space that is nearer to it than to any other atom, so a vacancy's is shared among its neighbours. The parts by angular momentum are those within its PAW sphere, which misses much of a diffuse orbital and can take in some of a neighbour's. Places are in Å from the defect's middle. They and the axes are in the Cartesian frame of the primitive cell below. A small v is a vacancy.", "structure_in_HSE06": {"in_words": "A 4-fold site of C is empty.", "atoms_as_element_x_y_z_spin": ["C -0.97 0.97 -0.96 -0.11", "C -0.98 -0.94 0.98 0.51", "C 0.96 0.97 0.97 -0.11", "C 0.98 -0.96 -0.98 0.51"]}, "spin_on_all_atoms_by_element": {"HSE06": {"C": 1.0}, "DD-PBE0": {"C": 1.0}, "r²SCAN": {"C": 1.0}, "PBEsol": {"C": 1.0}}, "isotopes": {"¹³C": {"I": "1/2", "γ/2π_MHz/T": 10.708, "natural_abundance_percent": 1.07, "tests_on_radicals": {"with s-like spin": {"all_electron_a_in_HSE06_MHz": 288, "VASP's_error_percent": {"HSE06": 1, "r²SCAN": 9, "PBEsol": 5}}, "with pure p spin": {"all_electron_a_in_HSE06_MHz": 83.2, "VASP's_error_percent": {"HSE06": 5, "r²SCAN": 40, "PBEsol": 19}}, "VASP's_error_in_b_in_HSE06_percent": 3}}}, "about_the_shells": "No symmetry was imposed on the runs. The approximate point group has those of the crystal's operations that keep the nearby atoms within 0.07 Å (0.2 Å in a flexible network, if its bonds match), and the main spins and their couplings within 15%, in HSE06 or on a mesh if one was run. Spins and tensors are averaged over it, since the supercell and its k-point often have less symmetry than the defect. Where they split like nuclei by more than that, the group found is too low. A shell is the nuclei of one element that lie about as far from the defect's middle and whose principal values match within about 5% of the largest, by symmetry or by chance. Its values are their mean, and its place, neighbours and axis are those of one of them. Only the defect's own atoms, those with the most spin and the most strongly coupled are given, and none that lies nearly as close to the defect's image in the next cell. The values are for one frozen structure, whose spin can be gathered on fewer atoms than ESR finds. A real centre that hops or tunnels between like distortions shows their average, and one on another of the host's sites may differ.", "approximate_point_group": "C2v", "shells": [{"nucleus": "¹³C", "count": 2, "role": "the one with the most spin in HSE06", "place_Å": "-0.98 -0.94 0.98", "neighbours": "3 C at 1.48 to 1.50 Å", "spin_on_each_atom": {"HSE06": 0.505, "DD-PBE0": 0.482, "r²SCAN": 0.517, "PBEsol": 0.403}, "spin_in_its_sphere_in_HSE06": {"s": 0.033, "p": 0.294}, "isotropic_a_MHz": {"HSE06": 170, "DD-PBE0": 161, "r²SCAN": 214, "PBEsol": 132}, "core's_part_of_a_in_HSE06_MHz": -61.3, "axial_b_MHz": {"HSE06": 53.4, "DD-PBE0": 51.6, "r²SCAN": 56.7, "PBEsol": 43.5}, "principal_values_in_HSE06_MHz": [277, 117, 116], "axis_of_b_in_HSE06": "0.59 0.56 -0.59"}, {"nucleus": "¹³C", "count": 2, "place_Å": "-0.97 0.97 -0.96", "from_the_nearest_atom_with_the_most_spin_Å": 2.72, "neighbours": "3 C at 1.49 Å", "spin_on_each_atom": {"HSE06": -0.115, "DD-PBE0": -0.095, "r²SCAN": -0.131, "PBEsol": -0.031}, "spin_in_its_sphere_in_HSE06": {"s": -0.006, "p": -0.068}, "isotropic_a_MHz": {"HSE06": -22.8, "DD-PBE0": -18.6, "r²SCAN": -39.1, "PBEsol": -4.61}, "core's_part_of_a_in_HSE06_MHz": 14.3, "axial_b_MHz": {"HSE06": -11.8, "DD-PBE0": -9.94, "r²SCAN": -14.2, "PBEsol": -3.52}, "principal_values_in_HSE06_MHz": [-46.5, -11.7, -10.3], "axis_of_b_in_HSE06": "-0.55 0.63 -0.55"}, {"nucleus": "¹³C", "count": 2, "place_Å": "-2.69 -0.89 2.69", "from_the_nearest_atom_with_the_most_spin_Å": 2.42, "neighbours": "4 C at 1.53 to 1.55 Å", "spin_on_each_atom": {"HSE06": 0.031, "DD-PBE0": 0.031, "r²SCAN": 0.033, "PBEsol": 0.028}, "spin_in_its_sphere_in_HSE06": {"s": 0.004, "p": 0.021}, "isotropic_a_MHz": {"HSE06": 26.3, "DD-PBE0": 25.0, "r²SCAN": 29.6, "PBEsol": 21.7}, "core's_part_of_a_in_HSE06_MHz": -3.91, "axial_b_MHz": {"HSE06": 4.16, "DD-PBE0": 4.08, "r²SCAN": 4.35, "PBEsol": 3.76}, "principal_values_in_HSE06_MHz": [34.6, 22.1, 22.1], "axis_of_b_in_HSE06": "0.62 0.47 -0.62"}, {"nucleus": "¹³C", "count": 4, "place_Å": "0.90 -2.68 -2.68", "from_the_nearest_atom_with_the_most_spin_Å": 2.42, "neighbours": "4 C at 1.54 to 1.56 Å", "spin_on_each_atom": {"HSE06": 0.029, "DD-PBE0": 0.028, "r²SCAN": 0.03, "PBEsol": 0.026}, "spin_in_its_sphere_in_HSE06": {"s": 0.004, "p": 0.018}, "isotropic_a_MHz": {"HSE06": 24.7, "DD-PBE0": 23.5, "r²SCAN": 28.1, "PBEsol": 20.3}, "core's_part_of_a_in_HSE06_MHz": -3.58, "axial_b_MHz": {"HSE06": 3.76, "DD-PBE0": 3.67, "r²SCAN": 3.94, "PBEsol": 3.32}, "principal_values_in_HSE06_MHz": [32.2, 21.1, 20.7], "axis_of_b_in_HSE06": "-0.54 0.58 0.61"}, {"nucleus": "¹³C", "count": 4, "place_Å": "-1.77 -1.76 0.00", "from_the_nearest_atom_with_the_most_spin_Å": 1.5, "neighbours": "4 C at 1.50 to 1.56 Å", "spin_on_each_atom": {"HSE06": -0.002, "DD-PBE0": -0.001, "r²SCAN": -0.005, "PBEsol": 0.002}, "spin_in_its_sphere_in_HSE06": {"s": -0.003, "p": -0.009}, "isotropic_a_MHz": {"HSE06": -15.7, "DD-PBE0": -14.2, "r²SCAN": -15.7, "PBEsol": -10.6}, "core's_part_of_a_in_HSE06_MHz": 1.73, "axial_b_MHz": {"HSE06": 1.25, "DD-PBE0": 1.2, "r²SCAN": 1.33, "PBEsol": 1.01}, "principal_values_in_HSE06_MHz": [-17.5, -16.3, -13.2], "axis_of_b_in_HSE06": "0.78 0.54 0.31"}, {"nucleus": "¹³C", "count": 2, "place_Å": "-1.79 0.00 1.79", "from_the_nearest_atom_with_the_most_spin_Å": 1.48, "neighbours": "4 C at 1.48 to 1.55 Å", "spin_on_each_atom": {"HSE06": 0.004, "DD-PBE0": 0.005, "r²SCAN": 0.001, "PBEsol": 0.01}, "spin_in_its_sphere_in_HSE06": {"s": -0.002, "p": -0.007}, "isotropic_a_MHz": {"HSE06": -12.7, "DD-PBE0": -11.3, "r²SCAN": -12.7, "PBEsol": -8.01}, "core's_part_of_a_in_HSE06_MHz": 1.22, "axial_b_MHz": {"HSE06": 2.09, "DD-PBE0": 2.12, "r²SCAN": 2.16, "PBEsol": 2.09}, "principal_values_in_HSE06_MHz": [-15.1, -14.6, -8.55], "axis_of_b_in_HSE06": "0.66 -0.36 -0.66"}], "agreement_between_methods": {"about": "Each is against HSE06. The overlap is 1 − Σ|s − s′|/Σ(|s| + |s′|) over all atoms, and is 1 where their spins are the same. The counts and the mean are over the shells above that have a principal value of 5 MHz or more in HSE06, and the mean is of the changes' sizes, in the principal value whose axis lies nearest to that of HSE06's largest.", "DD-PBE0": {"overlap_of_the_atoms'_spins": 0.96, "shells_with_the_same_sign_of_a": "6 of 6", "same_strongest_shell": true, "mean_change_in_the_largest_principal_value_percent": 8}, "r²SCAN": {"overlap_of_the_atoms'_spins": 0.96, "shells_with_the_same_sign_of_a": "6 of 6", "same_strongest_shell": true, "mean_change_in_the_largest_principal_value_percent": 15}, "PBEsol": {"overlap_of_the_atoms'_spins": 0.83, "shells_with_the_same_sign_of_a": "6 of 6", "same_strongest_shell": true, "mean_change_in_the_largest_principal_value_percent": 32}}, "host_crystal": {"space_group": "Fd-3m", "primitive_cell_Å": ["0.0000 1.7799 -1.7799", "-1.7799 -1.7799 0.0000", "0.0000 1.7799 1.7799"], "supercell_matrix": [[-3, 0, 3], [-3, 0, -3], [-3, -6, -3]], "nearest_image_Å": 10.7}, "run_times": ["a rough start in PBEsol or PBEsol+U, an HSE06 relaxation, and the couplings in HSE06 and then in the three other methods, in VASP (215 atoms): 3,371 s on 16 vCPUs (AMD EPYC)."]}